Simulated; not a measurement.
{"formula": "Pd6BeSb2", "space_group": "P-62m", "property": "Bader charges", "method": {"name": "r²SCAN, with Bader's analysis of the density", "program": "our DFT code", "known_error": "In our tests on over 100 crystals, our DFT code's and VASP's mean charges of an element differed by 0.01 e in the median, and by about 0.3 e at most, in perchlorates, where our DFT code's match a calculation with all the electrons."}, "notes": ["Sites are numbered by element in the order of the structure's list, and are given only where an element's atoms differ by 0.05 e or more.", "A Bader charge is not an oxidation state: in a salt it's usually smaller, and in an alloy it also counts how the atoms share the space.", "Our own script averages the atoms' charges, and gives any maximum of the density on a bond between two like atoms of a non-metal or metalloid to those atoms.", "Electrons between the atoms, as in an electride, count as an atom's unless the density has a maximum there.", "The values leave out spin–orbit coupling."], "values": {"mean_charges_e": {"Pd": -0.43, "Be": 1.48, "Sb": 0.54}, "charges_of_unlike_sites_e": {"Pd1": -0.29, "Pd2": -0.56}, "mean_basin_volumes_Å3": {"Pd": 17.3, "Be": 2.7, "Sb": 17.5}}, "structure": {"cell": {"a": 6.852, "c": 3.478}, "sites": [["Pd", "3f", 0.3774, 0, 0], ["Pd", "3g", 0.7586, 0, 0.5], ["Be", "1a", 0, 0, 0], ["Sb", "2d", "1/3", "2/3", 0.5]], "relaxed_in": "r²SCAN", "starting_structure": "a calculated one from the Alexandria database"}, "ground_state": {"method": "r²SCAN", "program": "our DFT code", "energy_above_hull_meV_per_atom": 7, "magnetic_order": "none"}, "run_times": {"this_property": ["Our DFT code, r²SCAN single point with Bader charges (9 atoms, 896 k-points): 67 s on 4 vCPUs (Intel Xeon)."]}}